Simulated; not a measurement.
{"series": "Pd adatoms on faces of Cu", "what_changes": "the face", "about": "These values are gathered from the members' own records, and the series may have further members that aren't given here. A pair of members is compared in the methods that have both. The methods disagree on it if two put it in opposite orders, each by more than any stated margin, and it's otherwise too close to tell if one is within that margin. Signs are counted likewise. A percentage is null where the mean size is within the margin. Agreement between methods doesn't show that they're right.", "quantities": [{"quantity": "barrier for hopping, in the easiest direction, in eV", "methods_and_checks": ["Plane-wave PAW in the DFT code. Sites and paths were searched on a learned potential that was corrected to each member's first method, and were converged in every semilocal one, while any hybrid's values are single points. A barrier for hopping is the highest saddle on the lowest route that was found from the adatom's lowest site to a copy of it, less that site's energy. On flat faces, mostly of metals, r²SCAN+rVV10's barriers have a median error of 26% against 87 measurements, which misses our mark of 20%."], "members": [{"member": "Cu(100)", "r²SCAN+rVV10": 0.742, "PBEsol": 0.762, "RPBE": 0.646}, {"member": "Cu(110)", "r²SCAN+rVV10": 0.379, "PBEsol": 0.394, "RPBE": 0.334}, {"member": "Cu(111)", "r²SCAN+rVV10": 0.045, "PBEsol": 0.044, "RPBE": 0.039}], "agreement": {"margin": 0.02, "all methods": {"on_each_member's_sign": {"agree": 3, "disagree": 0}, "on_each_pair's_order": {"agree": 3, "disagree": 0}}, "PBEsol against r²SCAN+rVV10": {"on_each_member's_sign": {"agree": 3, "disagree": 0}, "on_each_pair's_order": {"agree": 3, "disagree": 0}, "mean_difference": 0.0113, "mean_absolute_difference_as_percent_of_the_mean_size": 3.1, "mean_absolute_difference_in_changes_between_members_as_percent_of_their_mean_size": 3.0}, "RPBE against r²SCAN+rVV10": {"on_each_member's_sign": {"agree": 3, "disagree": 0}, "on_each_pair's_order": {"agree": 3, "disagree": 0}, "mean_difference": -0.049, "mean_absolute_difference_as_percent_of_the_mean_size": 12.6, "mean_absolute_difference_in_changes_between_members_as_percent_of_their_mean_size": 12.9}}}, {"quantity": "barrier for exchange with a surface atom, in eV", "methods_and_checks": ["Plane-wave PAW in the DFT code. Sites and paths were searched on a learned potential that was corrected to each member's first method, and were converged in every semilocal one, while any hybrid's values are single points. In an exchange the adatom takes a surface atom's place, and that atom becomes the adatom. On flat faces, mostly of metals, r²SCAN+rVV10's barriers have a median error of 26% against 87 measurements, which misses our mark of 20%."], "members": [{"member": "Cu(100)", "r²SCAN+rVV10": 0.951, "PBEsol": 0.943, "RPBE": 0.833}, {"member": "Cu(110)", "r²SCAN+rVV10": 0.403, "PBEsol": 0.407, "RPBE": 0.36}], "agreement": {"margin": 0.02, "all methods": {"on_each_member's_sign": {"agree": 2, "disagree": 0}, "on_each_pair's_order": {"agree": 1, "disagree": 0}}, "PBEsol against r²SCAN+rVV10": {"on_each_member's_sign": {"agree": 2, "disagree": 0}, "on_each_pair's_order": {"agree": 1, "disagree": 0}, "mean_difference": -0.002, "mean_absolute_difference_as_percent_of_the_mean_size": 0.9, "mean_absolute_difference_in_changes_between_members_as_percent_of_their_mean_size": 2.2}, "RPBE against r²SCAN+rVV10": {"on_each_member's_sign": {"agree": 2, "disagree": 0}, "on_each_pair's_order": {"agree": 1, "disagree": 0}, "mean_difference": -0.0805, "mean_absolute_difference_as_percent_of_the_mean_size": 11.9, "mean_absolute_difference_in_changes_between_members_as_percent_of_their_mean_size": 13.7}}}, {"quantity": "adsorption energy, in eV", "methods_and_checks": ["Plane-wave PAW in the DFT code. Sites and paths were searched on a learned potential that was corrected to each member's first method, and were converged in every semilocal one, while any hybrid's values are single points. An adsorption energy is from the clean slab and the free atom, and is negative where the atom binds. Against 26 measured adsorption energies of metal atoms, nearly all on metals, r²SCAN+rVV10's median error is 26% (0.53 eV; always guessing the measured median gives 15%), and it binds too strongly in 21. That misses our mark of 10%."], "members": [{"member": "Cu(100)", "r²SCAN+rVV10": -3.981, "PBEsol": -3.917, "RPBE": -2.867}, {"member": "Cu(110)", "r²SCAN+rVV10": -4.371, "PBEsol": -4.322, "RPBE": -3.181}, {"member": "Cu(111)", "r²SCAN+rVV10": -3.548, "PBEsol": -3.473, "RPBE": -2.519}], "agreement": {"margin": 0.02, "all methods": {"on_each_member's_sign": {"agree": 3, "disagree": 0}, "on_each_pair's_order": {"agree": 3, "disagree": 0}}, "PBEsol against r²SCAN+rVV10": {"on_each_member's_sign": {"agree": 3, "disagree": 0}, "on_each_pair's_order": {"agree": 3, "disagree": 0}, "mean_difference": 0.0627, "mean_absolute_difference_as_percent_of_the_mean_size": 1.6, "mean_absolute_difference_in_changes_between_members_as_percent_of_their_mean_size": 3.2}, "RPBE against r²SCAN+rVV10": {"on_each_member's_sign": {"agree": 3, "disagree": 0}, "on_each_pair's_order": {"agree": 3, "disagree": 0}, "mean_difference": 1.11, "mean_absolute_difference_as_percent_of_the_mean_size": 28.0, "mean_absolute_difference_in_changes_between_members_as_percent_of_their_mean_size": 19.6}}}]}